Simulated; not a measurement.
{"formula": "AlTi4N2S", "space_group": "P-6m2", "property": "Bader charges", "method": {"name": "r²SCAN, with Bader's analysis of the density", "program": "our DFT code", "known_error": "In our tests on over 100 crystals, our DFT code's and VASP's mean charges of an element differed by 0.01 e in the median, and by about 0.3 e at most, in perchlorates, where our DFT code's match a calculation with all the electrons."}, "notes": ["Sites are numbered by element in the order of the structure's list, and are given only where an element's atoms differ by 0.05 e or more.", "A Bader charge is not an oxidation state: in a salt it's usually smaller, and in an alloy it also counts how the atoms share the space.", "Our own script averages the atoms' charges, and gives any maximum of the density on a bond between two like atoms of a non-metal or metalloid to those atoms.", "Electrons between the atoms, as in an electride, count as an atom's unless the density has a maximum there."], "structure": {"cell": {"a": 3.077, "c": 12.328}, "sites": [["Al", "1a", 0, 0, 0], ["Ti", "2g", 0, 0, 0.3619], ["Ti", "2h", "1/3", "2/3", 0.1803], ["N", "2i", "2/3", "1/3", 0.2685], ["S", "1d", "1/3", "2/3", 0.5]], "relaxed_in": "r²SCAN", "starting_structure": "a calculated one from the Open Quantum Materials Database"}, "values": {"mean_charges_e": {"Al": -0.84, "Ti": 1.5, "N": -1.91, "S": -1.34}, "charges_of_unlike_sites_e": {"Ti1": 1.6, "Ti2": 1.39}, "mean_basin_volumes_Å3": {"Al": 22.0, "Ti": 9.5, "N": 11.7, "S": 17.8}}, "ground_state": {"method": "r²SCAN", "program": "our DFT code", "energy_above_hull_meV_per_atom": 56, "magnetic_order": "none"}, "run_times": {"this_property": ["Our DFT code, r²SCAN single point with Bader charges (8 atoms, 1,024 k-points): 20 s on 4 vCPUs (AMD EPYC)."]}}